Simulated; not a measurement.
{"formula": "La3Rh4As4", "space_group": "Immm", "property": "relaxed structure and formation energy", "method": {"name": "r²SCAN", "program": "dft", "known_error": "On compounds other than oxides and halides in our tests, it missed measured formation enthalpies by 0.06 eV per atom and volumes by 1.6% on average. Its competing phases and elements may have used any of our builds. Put on one zero, their energies agreed within 0.13 meV per atom in nine of ten, but about one magnetic run in fifty ended in another state."}, "notes": ["A learned potential took the relaxation's first steps, and DFT finished it. No distortion of lower symmetry was looked for, except any that an order of spins or orbitals brings, so the crystal may be unstable against one.", "The hull is built from a list of measured and predicted phases of these elements, in the same method. Most of those were relaxed by a learned potential and then loosely by DFT, which in a few left the potential's cell as it was.", "In our tests the cohesive energies of 22 transition metals missed by 0.4 eV per atom on average, and a compound carries its elements' errors in proportion.", "The states at the Fermi level are averaged over about 0.1 eV.", "A label such as La1 counts that element's sites, in the structure's order.", "The formation energy is relative to double hcp La, fcc Rh and black As (not its usual form).", "Our list of phases has no other structure of this formula, so none was compared."], "values": {"formation_energy_eV_per_atom": -1.197, "energy_above_hull_meV_per_atom": 12, "cohesive_energy_eV_per_atom": 5.29, "band_gap_eV": 0.0, "states_at_fermi_level_per_eV_per_atom": 0.36, "unenhanced_sommerfeld_coefficient_mJ_per_K2_per_mol_of_atoms": 0.84, "density_g_per_cm3": 8.41, "volume_Å3_per_atom": 20.25, "magnetic_order": "none", "dimensions_of_bonding": 3, "is_polar": false, "nearest_neighbours_Å": {"Rh–As": 2.43, "La–As": 3.17, "La–Rh": 3.2}, "neighbours": {"La1": "4 Rh at 3.24 Å and 8 As at 3.24 Å", "La2": "6 As (2 at 3.17 and 4 at 3.20 Å) and 8 Rh (4 at 3.20, 2 at 3.36 and 2 at 3.38 Å) [LaAs₆ trigonal prism; 1 more As at 4.06 Å]", "Rh1": "4 As (2 at 2.48 and 2 at 2.57 Å), 4 Rh at 2.96 Å and 4 La (2 at 3.36 and 2 at 3.38 Å) [RhAs₄ tetrahedron]", "Rh2": "3 As (2 at 2.43 and 1 at 2.45 Å) and 6 La (4 at 3.20 and 2 at 3.24 Å) [RhAs₃ trigonal plane]", "As1": "2 Rh at 2.43 Å, 1 As at 2.63 Å and 6 La (2 at 3.17 and 4 at 3.24 Å)", "As2": "5 Rh (1 at 2.45, 2 at 2.48 and 2 at 2.57 Å) and 4 La at 3.20 Å"}, "lowest_mixture_of_other_formulas": [{"formula": "LaRh3As2", "space_group": "C2/m", "share_of_atoms": 0.545, "formation_energy_eV_per_atom": -0.96, "structure_is_from": "Alexandria"}, {"formula": "LaRhAs", "space_group": "I4_1md", "share_of_atoms": 0.273, "formation_energy_eV_per_atom": -1.285, "structure_is_from": "the Materials Project"}, {"formula": "LaAs", "space_group": "Fm-3m", "share_of_atoms": 0.182, "formation_energy_eV_per_atom": -1.838, "structure_is_from": "the Materials Project"}], "energy_above_that_mixture_meV_per_atom": 12}, "structure": {"cell": {"a": 4.121, "b": 4.248, "c": 25.448}, "sites": [["La", "2a", 0, 0, 0], ["La", "4j", 0.5, 0, 0.3538], ["Rh", "4i", 0, 0, 0.2485], ["Rh", "4j", 0.5, 0, 0.0981], ["As", "4i", 0, 0, 0.4483], ["As", "4j", 0.5, 0, 0.1943]], "relaxed_in": "r²SCAN", "before_relaxation": {"source": "a calculated one from the Open Quantum Materials Database", "space_group": "Immm", "cell": {"a": 4.117, "b": 4.27, "c": 25.507}, "sites": [["La", "2a", 0, 0, 0], ["La", "4j", 0.5, 0, 0.3541], ["Rh", "4i", 0, 0, 0.2491], ["Rh", "4j", 0.5, 0, 0.0975], ["As", "4i", 0, 0, 0.4487], ["As", "4j", 0.5, 0, 0.1939]]}}, "notes_on_the_results": {"notes": ["Through its 8 As, La1 shares faces with 4 La, edges with 8 La and 4 Rh, and corners with 8 La and 8 Rh. Through its 6 As, La2 shares faces with 2 La, edges with 4 La and 8 Rh, and corners with 8 La (La–As–La 135 to 136°) and 8 Rh. Through its 4 As, Rh1 shares edges with 4 La and 4 Rh, and corners with 8 La and 8 Rh (Rh–As–Rh 111 to 124°). Through its 3 As, Rh2 shares edges with 6 La, and corners with 4 La and 6 Rh (Rh–As–Rh 122 to 124°).", "The relaxed crystal is itself among the listed phases, one from OQMD.", "No lower state came from starting with parallel or opposed spins."]}, "run_times": {"relaxation_and_ground_state": ["The learned potential PET-MAD, first guess at the structure, which DFT may not use (11 atoms): 24 s on 4 vCPUs (Intel Xeon).", "r²SCAN single point, 8 runs (11 atoms): from 15 s (144 k-points, light settings) to 36 s (144 k-points, spin-polarised, light settings) on 4 vCPUs (AMD EPYC), summing to 3.4 min.", "r²SCAN single point, 4 runs (22 atoms, spin-polarised, light settings): from 21 s (72 k-points) to 31 s (100 k-points) on 16 vCPUs (AMD EPYC), summing to 99 s.", "r²SCAN relaxation (11 atoms, 200 k-points, 6 steps): 17 s on 16 vCPUs (AMD EPYC).", "r²SCAN single point with band energies (11 atoms, 200 k-points, bands at 174 k-points): 19 s on 16 vCPUs (AMD EPYC).", "Together these used 51 vCPU-minutes."]}}